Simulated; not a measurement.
{"formula": "CsSO3F", "space_group": "P2_1/c", "property": "refractive index and optical absorption", "method": {"name": "r²SCAN by independent particles, moved to HSE06's gap, without excitons, local fields, phonons or spin–orbit coupling", "program": "dft", "known_error": "In our tests on 54 crystals with direct gaps over 1.2 eV, it missed the refractive index measured below the gap by 3% on average, while Abbe numbers were about a quarter too high, and absorption near the edge was often only half the measured."}, "notes": ["The onsets share the error of HSE06's gap. In our tests on 19 crystals other than halides to which it gave over 6 eV, HSE06 missed the measured gap, mostly an edge of absorption, by 0.65 eV on average, and was usually too narrow.", "The remaining notes are on the crystal's structure and ground state.", "The gap in r²SCAN is typically 20 to 30% too narrow, by our tests."], "caution": "The crystal's structure or ground state is in some doubt; see the notes after the results.", "structure": {"cell": {"a": 7.935, "b": 7.89, "c": 8.14, "beta": 118.2}, "sites": [["Cs", "4e", 0.2358, 0.1096, 0.2419], ["S", "4e", 0.2383, 0.5915, 0.2326], ["O", "4e", 0.0967, 0.7127, 0.1144], ["O", "4e", 0.1855, 0.0094, 0.8492], ["O", "4e", 0.336, 0.4997, 0.149], ["F", "4e", 0.4064, 0.7123, 0.3817]], "relaxed_in": "r²SCAN", "starting_structure": "a calculated one from the Materials Project"}, "values": {"refractive_index_at_long_wavelengths": 1.52, "electronic_permittivity": 2.3, "refractive_index_at_589_nm": 1.53, "refractive_index_at_589_nm_by_polarisation": {"at 57° from a": 1.51, "along b": 1.53, "at 29° from c": 1.54}, "birefringence_at_long_wavelengths": 0.03, "birefringence_at_589_nm": 0.031, "abbe_number": 83, "onset_of_direct_absorption_at_1_per_μm_eV": 8.68, "onset_above_band_gap_eV": 1.25, "onset_of_direct_absorption_at_10_per_μm_eV": 9.67, "direct_absorption_at_589_nm_per_μm": 0, "efficiency_of_an_ideal_solar_cell_0.5_μm_thick_by_direct_absorption_percent": 0.0}, "measured": ["Measured on CsSO3F (phase not stated): refractive index 1.4645 (at 589 nm, along c).", "Measured on CsSO3F (phase not stated): refractive index 1.4755 (at 589 nm, in the basal plane)."], "ground_state": {"method": "r²SCAN", "program": "dft", "energy_above_hull_meV_per_atom": 0, "magnetic_order": "none"}, "notes_on_the_results": {"notes": ["Every transition is moved up by 1.14 eV, which makes the least direct gap 7.43 eV, as in HSE06. That is also its band gap.", "The transition across r²SCAN's least direct gap, at Γ, is forbidden or nearly so: its Kane energy 2|p|²/m is under 0.01 eV. The first transition at that point whose mean Kane energy is 1 eV or more lies 2.06 eV higher.", "Direct absorption that is under 1 per μm, but can still matter in a thick piece, begins at the least direct gap of 7.43 eV.", "Some polarisation reaches 1 per μm at 8.59 eV, and at 8.84 eV all of them do, a spread of 0.25 eV. The first polarisation lies at 27° from a and the last at 41° from c, 76° apart.", "Up to 14 eV, the mean ε₂, smoothed, has peaks of 3.7 at 10.3 eV and 2.7 at 11.1 eV.", "The remaining notes are on the crystal's structure and ground state.", "The crystal's relaxation moved far from the starting structure."]}, "run_times": {"this_property": ["HSE06 single point with band energies (24 atoms, 20 k-points, bands at 7 k-points): 39 s on 16 vCPUs (AMD EPYC).", "r²SCAN single point with independent-particle optics, 2 runs (24 atoms, 36 k-points): 36 s (1 k-point for the optics, 58 empty bands) and 18 min (95 empty bands) on 4 vCPUs (AMD EPYC).", "Together these used 85 vCPU-minutes."]}}